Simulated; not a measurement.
{"formula": "La2Th5O13", "space_group": "R3m", "property": "band gap", "method": {"name": "HSE06, without phonons or spin–orbit coupling, but for the values that name the coupling", "program": "dft", "known_error": "In our tests on 150 semiconductors to which it gave 1 to 4 eV, HSE06 missed the measured gap by 0.3 eV on average, and was up to about 1 eV too narrow in ionic ones."}, "notes": ["HSE06's band edges were sought on its k-mesh, at points where the ground state's bands lie at or near their edges, and where its own levels pointed to a narrower gap. So a place that symmetry doesn't fix is usually taken from those bands, and is only rough.", "The change that spin–orbit coupling makes to the gap is from HSE06 made self-consistent with it.", "In our tests on 16 gaps under 4 eV, HSE06 with the coupling was 0.2 eV narrower than measured on average, and it can be 1 eV narrower in an ionic crystal.", "Coordinates of k are in the reciprocal axes of the conventional cell."], "values": {"band_gap_eV": 3.65, "gap_type": "indirect", "valence_top_at": "near k = (0.27, 0.27, 1)", "conduction_bottom_at": "Γ", "least_direct_gap_eV": 4.07, "least_direct_gap_at": "near k = (0.33, 0.33, 0.4)", "band_gap_with_spin_orbit_eV": 3.57, "least_direct_gap_with_spin_orbit_eV": 3.97}, "structure": {"cell": {"a": 3.965, "c": 68.776}, "sites": [["La", "3a", 0, 0, 0], ["La", "3a", 0, 0, 0.2812], ["Th", "3a", 0, 0, 0.1399], ["Th", "3a", 0, 0, 0.4262], ["Th", "3a", 0, 0, 0.567], ["Th", "3a", 0, 0, 0.7126], ["Th", "3a", 0, 0, 0.8536], ["O", "3a", 0, 0, 0.0351], ["O", "3a", 0, 0, 0.1053], ["O", "3a", 0, 0, 0.1758], ["O", "3a", 0, 0, 0.2454], ["O", "3a", 0, 0, 0.3135], ["O", "3a", 0, 0, 0.3916], ["O", "3a", 0, 0, 0.4621], ["O", "3a", 0, 0, 0.5327], ["O", "3a", 0, 0, 0.6061], ["O", "3a", 0, 0, 0.6777], ["O", "3a", 0, 0, 0.7485], ["O", "3a", 0, 0, 0.8189], ["O", "3a", 0, 0, 0.8892]], "relaxed_in": "r²SCAN", "starting_structure": "a calculated one from the Materials Project"}, "ground_state": {"method": "r²SCAN", "program": "dft", "energy_above_hull_meV_per_atom": 33, "band_gap_eV": 2.65, "band_gap_with_spin_orbit_eV": 2.58, "magnetic_order": "none"}, "run_times": {"this_property": ["HSE06 single point with band energies, 2 runs (20 atoms): 32 s (25 k-points, bands at 2 k-points) and 72 s (49 k-points, bands at 7 k-points) on 16 vCPUs (AMD EPYC).", "HSE06+SOC single point with band energies (20 atoms, 25 k-points, bands at 2 k-points): 3.4 min on 32 vCPUs (AMD EPYC).", "Together these used 2.3 vCPU-hours."]}}